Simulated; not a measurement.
{"formula": "YRhAl11", "space_group": "C2/m", "property": "optical response and colour of a metal", "method": {"name": "r²SCAN", "program": "dft", "known_error": "In our tests on 21 metals, its reflectance near 633 nm missed the measured one by 4 percentage points in the median, but by 19 to 28 in copper, TiN and AuAl₂, and in an earlier test by 38 in VN."}, "notes": ["The spectrum is that of independent particles, without local fields or spin–orbit coupling. The free electrons' damping isn't calculated, but taken as 0.1 eV. The transitions between bands are smeared by 0.1 eV, and their lifetimes, which would smooth peaks and dips, are left out.", "A reflectance is a flat surface's at normal incidence, and the colour is that of its mirror reflection in daylight. They and ε are means over polarisations. The film is free-standing and has that mean ε, and the sunlight is AM1.5G. The sphere is far smaller than the wavelength, and a value for a range is a mean over photon energy.", "The lowest plasmon is taken as the first energy at which ε₁ rises through zero with an ε₂ under 2, or under 5 if that zero is sharp. The strongest peak of energy loss can lie far higher. Over 8 eV ε₁ often grazes zero, so the plasmon can be many eV wide, and another zero could have counted. Its energy hasn't been tested against measurement."], "structure": {"cell": {"a": 5.154, "b": 12.585, "c": 7.116, "beta": 110.2}, "sites": [["Y", "2a", 0, 0, 0], ["Rh", "2d", 0, 0.5, 0.5], ["Al", "2c", 0, 0, 0.5], ["Al", "4e", 0.25, 0.25, 0], ["Al", "8j", 0.1085, 0.3912, 0.2257], ["Al", "8j", 0.1814, 0.1749, 0.3576]], "relaxed_in": "r²SCAN", "starting_structure": "a calculated one from the Alexandria database"}, "values": {"unscreened_plasma_energy_of_free_electrons_eV": 5.53, "least_unscreened_plasma_energy_over_polarisations_eV": 4.37, "polarisation_of_plasmon_and_onset": "in the direction in which the crystal conducts best", "lowest_plasmon_eV": 15.98, "interband_onset_eV": null, "reflectance_percent": {"450 nm": 70, "550 nm": 72, "633 nm": 74, "650 nm": 75}, "permittivity_at_633_nm": {"ε1": -21, "ε2": 29}, "interband_ε2": {"0.5 eV": 159, "0.75 eV": 105, "1 eV": 68, "1.25 eV": 56, "1.5 eV": 44, "2 eV": 28, "3 eV": 17, "5 eV": 5.7}, "plasmonic_quality_−ε1/ε2_at_633_nm": 0.71, "colour_CIELAB": {"L*": 88, "a*": 1, "b*": 1, "C*": 2}, "sunlight_absorbed_by_an_opaque_piece_percent": 24, "daylight_through_a_10_nm_film_percent": 14, "width_of_hyperbolic_range_eV": 0.0, "absorption_of_a_small_sphere_in_water_um2_per_um3": {"400 to 700 nm": 8.8, "700 to 1350 nm": 2.2}, "mean_interband_ε2_from_800_to_2500_nm": 80}, "ground_state": {"method": "r²SCAN", "program": "dft", "energy_above_hull_meV_per_atom": 68, "magnetic_order": "none"}, "notes_on_the_results": {"notes": ["The free electrons' plasma energy is 5.53 eV (6.6 at 31° from c, 5.4 at 10° from a and 4.4 along b). The plasmon is given for light polarised in the direction in which the crystal conducts best. With the transitions between bands, the lowest plasmon lies at 15.98 eV, where that polarisation's ε₁ rises through zero and ε₂, with the free electrons' part, is 0.19.", "For light polarised in the direction in which the crystal conducts best, the ε₂ of the transitions between bands is already over 1 at 0.3 eV, the lowest energy that is looked at, so no onset is given. A clear window, in which it stays under 1 just above the plasmon, is looked for only where the plasmon lies under 5 eV.", "At 633 nm, depending on the polarisation, the reflectance runs from 70 to 78%, a contrast of 8 points.", "The absorption of a small sphere of it in water has no strong, clear peak between 0.5 and 5 eV, but rises to 61 μm² per μm³ by 5 eV. The sphere's plasmon needs ε₁ near −3.5 and a small ε₂."]}, "run_times": {"this_property": ["r²SCAN single point with independent-particle optics (13 atoms, 324 k-points, 109 bands, k·p interpolation between the k-points): 41 s on 16 vCPUs (AMD EPYC)."]}}